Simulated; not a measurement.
{"formula": "Au6ZnSb", "space_group": "P4/mmm", "property": "optical response and colour of a metal", "method": {"name": "r²SCAN", "program": "dft", "known_error": "In our tests on 21 metals, its reflectance near 633 nm missed the measured one by 4 percentage points in the median, but by 19 to 28 in copper, TiN and AuAl₂, and in an earlier test by 38 in VN."}, "notes": ["The spectrum is that of independent particles, without local fields or spin–orbit coupling. The free electrons' damping isn't calculated, but taken as 0.1 eV. The transitions between bands are smeared by 0.1 eV, and their lifetimes, which would smooth peaks and dips, are left out.", "A reflectance is a flat surface's at normal incidence, and the colour is that of its mirror reflection in daylight. They and ε are means over polarisations. The film is free-standing and has that mean ε, and the sunlight is AM1.5G. The sphere is far smaller than the wavelength, and a value for a range is a mean over photon energy.", "r²SCAN puts the filled d bands of Au too high, so any transitions from them begin too low, in a true metal by some tenths of an eV.", "The lowest plasmon is taken as the first energy at which ε₁ rises through zero with an ε₂ under 2, or under 5 if that zero is sharp. The strongest peak of energy loss can lie far higher. Over 8 eV ε₁ often grazes zero, so the plasmon can be many eV wide, and another zero could have counted. Its energy hasn't been tested against measurement."], "values": {"unscreened_plasma_energy_of_free_electrons_eV": 5.99, "least_unscreened_plasma_energy_over_polarisations_eV": 5.53, "polarisation_of_plasmon_and_onset": "across c", "lowest_plasmon_eV": 10.71, "interband_onset_eV": null, "reflectance_percent": {"450 nm": 60, "550 nm": 68, "633 nm": 72, "650 nm": 73}, "permittivity_at_633_nm": {"ε1": -15, "ε2": 16}, "interband_ε2": {"0.5 eV": 86, "0.75 eV": 64, "1 eV": 51, "1.25 eV": 36, "1.5 eV": 27, "2 eV": 15, "3 eV": 8.8, "5 eV": 5.3}, "plasmonic_quality_−ε1/ε2_at_633_nm": 0.97, "colour_CIELAB": {"L*": 86, "a*": 2, "b*": 7, "C*": 7}, "sunlight_absorbed_by_an_opaque_piece_percent": 27, "daylight_through_a_10_nm_film_percent": 28, "width_of_hyperbolic_range_eV": 0.0, "absorption_of_a_small_sphere_in_water_um2_per_um3": {"400 to 700 nm": 19, "700 to 1350 nm": 2.9}, "mean_interband_ε2_from_800_to_2500_nm": 50}, "structure": {"cell": {"a": 4.078, "c": 8.74}, "sites": [["Au", "1a", 0, 0, 0], ["Au", "1b", 0, 0, 0.5], ["Au", "4i", 0, 0.5, 0.2288], ["Zn", "1c", 0.5, 0.5, 0], ["Sb", "1d", 0.5, 0.5, 0.5]], "relaxed_in": "r²SCAN", "starting_structure": "a calculated one from the Alexandria database"}, "ground_state": {"method": "r²SCAN", "program": "dft", "energy_above_hull_meV_per_atom": 96, "magnetic_order": "none"}, "notes_on_the_results": {"notes": ["The free electrons' plasma energy is 5.99 eV (6.2 across c and 5.5 along c). The plasmon is given for light polarised across c, where the crystal conducts best. With the transitions between bands, the lowest plasmon lies at 10.71 eV, where that polarisation's ε₁ rises through zero and ε₂, with the free electrons' part, is 2.0.", "For light polarised across c, the ε₂ of the transitions between bands is already over 1 at 0.3 eV, the lowest energy that is looked at, so no onset is given. A clear window, in which it stays under 1 just above the plasmon, is looked for only where the plasmon lies under 5 eV.", "At 633 nm, depending on the polarisation, it reflects 76% across c and 66% along c, a contrast of 10 points.", "The absorption of a small sphere of it in water has no strong, clear peak between 0.5 and 5 eV, but rises to 87 μm² per μm³ by 5 eV. The sphere's plasmon needs ε₁ near −3.5 and a small ε₂."]}, "run_times": {"this_property": ["r²SCAN single point with independent-particle optics (8 atoms, 432 k-points, 116 bands, k·p interpolation between the k-points): 1.9 min on 4 vCPUs (Intel Xeon)."]}}